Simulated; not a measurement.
{"formula": "Co2V2O7", "space_group": "C2/m", "property": "effective masses", "method": {"name": "r²SCAN+U without spin–orbit coupling or phonons, as the bare bands' conductivity masses, averaged over each edge's carriers at 300 K", "program": "The DFT code and BoltzTraP2 26.3.1"}, "notes": ["A carrier's mass is the harmonic mean over directions.", "The distance to the next band is the least at one k-point, among the states within 0.1 eV of the edge.", "The moments are held in their order, which a real crystal may have lost at 300 K. Another order, even of nearly the same energy, can halve or double a heavy mass.", "Values are capped at 50 mₑ. A heavier mass is only rough, and the interpolation's noise can make it far too light.", "These masses can depend strongly on the U, and with the same U two codes differed by a quarter in one of our tests. Real carriers in such a crystal may hop as small polarons, which are left out.", "The remaining notes are on the crystal's structure and ground state.", "In our tests on oxides, the gap in r²SCAN with a U missed measured ones by 0.5 eV on average, and was about as often too wide as too narrow.", "r²SCAN+U can choose the wrong magnetic order, or give one to a crystal that really has none."], "caution": "Some of these results are doubtful; see the notes after them.", "values": {"electron_mass_mₑ": 3.9, "electron_masses_by_direction_mₑ": {"at 12° from [10−1]": 2.3, "at 3° from [101]": 4.2, "along b": 9.3}, "electron_density_of_states_mass_mₑ": 7.6, "effective_density_of_conduction_states_at_300_K_per_cm3": 5.3e+20, "distance_to_the_next_conduction_band_of_its_spin_eV": 0.02, "hole_mass_mₑ": 4.6, "hole_masses_by_direction_mₑ": {"along b": 2.4, "along a": 4.5, "normal to the ab plane": "over 50"}, "hole_density_of_states_mass_mₑ": 6.3, "effective_density_of_valence_states_at_300_K_per_cm3": 4e+20, "distance_to_the_next_valence_band_of_its_spin_eV": 0.05}, "structure": {"cell": {"a": 6.384, "b": 8.53, "c": 4.963, "beta": 102.07}, "sites": [["Co", "4g", 0, 0.3134, 0], ["V", "4i", 0.2464, 0, 0.401], ["O", "2c", 0, 0, 0.5], ["O", "4i", 0.4194, 0, 0.7252], ["O", "8j", 0.2336, 0.1684, 0.2136]], "relaxed_in": "r²SCAN+U (U = 2.3 eV on Co and 1 eV on V)", "starting_structure": "a calculated one from the Open Quantum Materials Database"}, "ground_state": {"method": "r²SCAN+U", "program": "dft", "energy_above_hull_meV_per_atom": 31, "magnetic_order": "antiferromagnetic"}, "notes_on_the_results": {"notes": ["Holes: 2.38 mₑ along b, 4.52 along a and 63 normal to the ab plane, with a harmonic mean of 4.56. Their density-of-states mass, with all bands and valleys, is 6.32 mₑ. At the edge's own wavevector, the next band of its spin lies 0.06 eV lower. Among the states within 0.1 eV of the edge, that vertical distance falls to about 0.05 eV.", "The magnetic cell is twice as large as the crystal's primitive cell. That folds the bands, so the next band can be the same one, brought from another wavevector.", "The remaining notes are on the crystal's structure and ground state.", "The crystal lies 31 meV per atom above another structure of this formula, a measured one (COD 9007600) in space group P2_1/c."], "on_the_method": {"known_error": "We have no test on magnets or on bands as narrow as its electrons' and holes', whose masses depend strongly on the functional and the U, and whose real carriers often hop as small polarons."}}, "run_times": {"this_property": ["r²SCAN+U single point with band energies, 6 runs (22 atoms, 144 k-points, spin-polarised): from 13 s (bands at 2 k-points) to 89 s (bands at 320 k-points) on 16 vCPUs, summing to 5.3 min.", "BoltzTraP2, band interpolation and Boltzmann transport (22 atoms, 16 bands, 522 irreducible k-points): 11 s on 4 vCPUs (AMD EPYC).", "Together these used 85 vCPU-minutes."]}}